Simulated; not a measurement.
{"formula": "ScAgSb2", "space_group": "P4/nmm", "property": "electric field gradients and quadrupole couplings", "method": {"name": "r²SCAN", "program": "dft", "known_error": "In our tests on 74 crystals, 83 quadrupole couplings of various elements lay typically 10% from the measured ones, and within 25% four times in five, though small ones can be far off."}, "notes": ["The gradients are for atoms at rest. Vzz is the tensor's principal value of largest size. A coupling is the size of eQVzz/h, for the isotope's tabulated quadrupole moment Q (Stone, IAEA, INDC(NDS)-0833, 2021). A site's number counts its element's sites in the structure's order.", "Spin–orbit coupling is left out, which can move the gradients at and beside Sb. In our tests it moved some heavy elements' by next to nothing, and Bi's in Bi₂Se₃ by over half."], "caution": "Some of these results are doubtful; see the notes after them.", "structure": {"origin_choice": 2, "cell": {"a": 4.181, "c": 10.442}, "sites": [["Sc", "2c", 0.25, 0.25, 0.2723], ["Ag", "2a", 0.75, 0.25, 0], ["Sb", "2b", 0.75, 0.25, 0.5], ["Sb", "2c", 0.25, 0.25, 0.8089]], "relaxed_in": "r²SCAN", "starting_structure": "a calculated one from the Alexandria database"}, "values": {"sites": {"Sc": {"Vzz_1e21_V_per_m2": 1.01, "asymmetry": 0.0, "isotope": "45Sc", "quadrupole_coupling_size_MHz": 5.4, "highest_NQR_line_MHz": 1.16}, "Ag": {"Vzz_1e21_V_per_m2": 0.86, "asymmetry": 0.0}, "Sb1": {"Vzz_1e21_V_per_m2": -28.9, "asymmetry": 0.0, "Vzz_axis": "along c", "isotope": "121Sb", "quadrupole_coupling_size_MHz": 379, "highest_NQR_line_MHz": 114}, "Sb2": {"Vzz_1e21_V_per_m2": 16.2, "asymmetry": 0.0, "Vzz_axis": "along c", "isotope": "121Sb", "quadrupole_coupling_size_MHz": 213, "highest_NQR_line_MHz": 63.9}}}, "ground_state": {"method": "r²SCAN", "program": "dft", "energy_above_hull_meV_per_atom": 62, "magnetic_order": "none"}, "notes_on_the_results": {"notes": ["At Sb1, a coarser mesh of k-points changes the gradient by 5%.", "By Löwdin's projections, Sb1's p orbital along the axis of Vzz holds 1.40 electrons, and the two across it 1.02 each on average; Sb2's p orbital along the axis of Vzz holds 1.27 electrons, and the two across it 1.38 each on average. These counts move charge from anions to cations, so they compare only between sites with like neighbours, and to about 0.03 electron. In our tests such counts followed large changes of a gradient, but not always those of about 10%.", "At Sc and Ag, a coarser mesh of k-points may change the gradient by up to a quarter, or by 0.04 × 10²¹ V/m² where it is small."]}, "run_times": {"this_property": ["r²SCAN single point with electric field gradients (8 atoms, 2,250 k-points): 15 s on 16 vCPUs (AMD EPYC).", "r²SCAN single point with electric field gradients (8 atoms, 968 k-points): 21 s on 4 vCPUs (AMD EPYC).", "r²SCAN single point (8 atoms, 486 k-points): 24 s on 4 vCPUs (AMD EPYC).", "Together these used 7.0 vCPU-minutes."]}}